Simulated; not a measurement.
{"formula": "Na3PuO4", "space_group": "Cmmm", "property": "magnetic ordering temperature, exchange couplings and magnons", "method": {"name": "r²SCAN+U (U = 1 eV on Pu) fit to collinear orders' energies, with a classical Monte Carlo", "program": "The DFT code and UppASD 6.0.2", "known_error": "Our tests had too few crystals with such spins to give its error."}, "notes": ["The couplings are from the energies of collinear orders, with the relaxed crystal held. 16 runs were made, in cells of up to 32 atoms. The k-meshes have 24 to 48 points. The order's distortion, which is averaged out of the structure, is left out of these runs too. It lowers the calculated order, so the model can understate that order's stability and its ordering temperature.", "The Curie–Weiss temperature is much rougher than an ordering temperature, and can have the wrong sign where couplings compete.", "With the same couplings, quantum spins S would have mean-field and Curie–Weiss temperatures (S + 1)/S times as large as these classical ones.", "With a U the couplings and magnons may still be too strong. Classical spins order too low, which can hide that in the temperature.", "The remaining notes are on the crystal's structure and ground state.", "r²SCAN+U can choose the wrong magnetic order, or give one to a crystal that really has none."], "caution": "Some of these results are doubtful; see the notes after them.", "structure": {"cell": {"a": 6.691, "b": 9.286, "c": 3.438}, "sites": [["Na", "2a", 0, 0, 0], ["Na", "4f", 0.25, 0.25, 0.5], ["Pu", "2b", 0.5, 0, 0], ["O", "4h", 0.2761, 0, 0.5], ["O", "4i", 0, 0.288, 0]], "relaxed_in": "r²SCAN+U (U = 1 eV on Pu)", "starting_structure": "a calculated one from the Alexandria database"}, "values": {"neel_temperature_K": null}, "ground_state": {"method": "r²SCAN+U", "program": "dft", "energy_above_hull_meV_per_atom": 8, "magnetic_order": "antiferromagnetic"}, "notes_on_the_results": {"notes": ["Because of the f moments of Pu, none of the figures below is given as a value.", "They are fitted to E = −Σ J e·e over pairs of unit vectors, so a positive J favours parallel spins. There are 5 couplings, out to 6.9 Å, which take in those of longer bonds. Of the couplings, 2 are too small to tell from none, and taken as none. The fit misses the energies by 0.08 meV per spin, where those energies span 19 meV per spin. The spins are Pu 3.0 μB, by the orders' net moments. Spin–orbit coupling is left out, and the functional describes the f moments of Pu badly, so what follows may be far from the truth.", "The chief couplings in meV, each with the first atom's number of such neighbours and how their spins lie: Pu–Pu −9.3 (2 at 3.44 Å, opposed), +0.13 (4 at 5.72 Å, parallel), +0.31 (2 at 6.88 Å, parallel).", "All of one atom's couplings add up to: Pu +19.8 meV. In such a sum each counts as positive where it favours this order. In the model, parallel spins lie 19 meV per spin above this order, with the structure held.", "In the model this order is stable against every small turn, so no spiral, canting or other order lies lower.", "In a classical Monte Carlo (UppASD) it orders at 18 K, against 76 K in mean field. Its couplings of over a twentieth of the strongest join the spins only into chains. The Monte Carlo's figure then rests on what little holds the order together, and on the shape of the sample that was simulated, so it isn't given as a value. Whether and where the real crystal orders would also depend on quantum fluctuations and on the anisotropy, which is left out. The Curie–Weiss temperature is −68 K for these classical spins.", "Magnons, by UppASD's linear spin-wave theory without anisotropy: their band is 14 meV wide, and long waves travel at 6.9 km/s in the fastest direction and 1.1 in the slowest.", "The remaining notes are on the crystal's structure and ground state.", "The crystal lies 8 meV per atom above another structure of this formula, in space group Fmmm.", "The ground state's moments on plutonium are the spins alone, without the orbital moments that spin–orbit coupling brings. The real moments on plutonium, and their order, may be quite different, or they may vanish.", "An order of the f orbitals strains the crystal by up to 0.2%, which is averaged out in the structure that is given."]}, "run_times": {"this_property": ["r²SCAN+U single point, 14 runs (spin-polarised): from 39 s (16 atoms, 48 k-points) to 2.5 min (32 atoms, 24 k-points) on 4 vCPUs (Intel Xeon), summing to 18 min.", "r²SCAN+U single point, 2 runs (32 atoms, 30 k-points, spin-polarised): 52 to 77 s each on 16 vCPUs (Intel Xeon).", "UppASD, classical Heisenberg Monte Carlo temperature scan with the model's ground state and spin waves (2 spins and 8 couplings per cell, supercells of some thousands of spins): 25 s on 16 vCPUs (Intel Xeon).", "Together these used 1.9 vCPU-hours."]}}